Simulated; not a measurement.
{"formula": "ZrPoO", "space_group": "P4/nmm", "property": "effective masses", "method": {"name": "r²SCAN+rVV10 without spin–orbit coupling or phonons, as the bare bands' conductivity masses, averaged over each edge's carriers at 300 K", "program": "The DFT code and BoltzTraP2 26.3.1", "known_error": "In our tests on two lead chalcogenides, of whose gaps spin–orbit coupling takes much, masses without it were about four times the measured ones or more."}, "notes": ["A carrier's mass is the harmonic mean over directions.", "The distance to the next band is the least at one k-point, among the states within 0.1 eV of the edge.", "Coordinates of k are in the reciprocal axes of the conventional cell.", "The remaining notes are on the crystal's structure and ground state.", "Nearly all the compounds of Po from which the hull is built are copies of like elements' compounds, so a missing competing phase is likelier than usual.", "Without spin–orbit coupling, the gap in r²SCAN+rVV10 of a compound of Pb, Bi or Po can be far wider than the real one, as it is in PbTe and Bi₂Te₃.", "With spin–orbit coupling a gap in r²SCAN+rVV10 is usually too narrow, so it needn't be nearer the real one than the gap without."], "caution": "Some of these results are doubtful; see the notes after them.", "values": {"electron_mass_mₑ": 1.3, "electron_masses_by_direction_mₑ": {"in the ab plane": 1.0, "along c": 3.5}, "electron_density_of_states_mass_mₑ": 3.9, "effective_density_of_conduction_states_at_300_K_per_cm3": 1.9e+20, "conduction_bottom_at": "near k = (0.3, 0.3, 0.5)", "distance_to_the_next_conduction_band_eV": 0.18, "hole_mass_mₑ": 0.41, "hole_masses_by_direction_mₑ": {"in the ab plane": 0.3, "along c": 1.6}, "hole_density_of_states_mass_mₑ": 2.6, "effective_density_of_valence_states_at_300_K_per_cm3": 1e+20, "valence_top_at": "near k = (0.2, 0, 0)", "distance_to_the_next_valence_band_eV": 0.0}, "structure": {"origin_choice": 2, "cell": {"a": 3.694, "c": 9.264}, "sites": [["Zr", "2c", 0.25, 0.25, 0.1263], ["Po", "2c", 0.25, 0.25, 0.6821], ["O", "2a", 0.75, 0.25, 0]], "relaxed_in": "r²SCAN+rVV10", "starting_structure": "a guess, made by putting other elements into another crystal's structure, with its cell estimated from like compounds, by learned potentials and a fit to DFT's volumes"}, "ground_state": {"method": "r²SCAN+rVV10", "program": "dft", "energy_above_hull_meV_per_atom": 24, "magnetic_order": "none"}, "notes_on_the_results": {"notes": ["Spin–orbit coupling, which is left out, takes much of HSE06's gap, so the real masses may be far from these, and even several times lighter.", "Spin–orbit coupling may invert these bands, which would make these masses false.", "The remaining notes are on the crystal's structure and ground state.", "Spin–orbit coupling takes the ground state's density of states at the Fermi level from 0.00 to 0.16 per eV per atom."]}, "run_times": {"this_property": ["r²SCAN+rVV10 single point with band energies, 2 runs (6 atoms, 196 k-points): 12 s (bands at 2 k-points) and 17 s (bands at 50 k-points) on 4 vCPUs (Intel Xeon).", "r²SCAN+rVV10 single point with band energies, 5 runs (6 atoms, 196 k-points): from 9 s (bands at 266 k-points) to 14 s (bands at 249 k-points) on 16 vCPUs (Intel Xeon), summing to 55 s.", "BoltzTraP2, band interpolation and Boltzmann transport (6 atoms, 6 bands, 776 irreducible k-points): 35 s on 4 vCPUs (AMD EPYC).", "Together these used 19 vCPU-minutes."]}}